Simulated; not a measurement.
{"material": "amorphous SiO₂/largely crystalline HfO₂ with an oxide layer of 75% Pm and 25% Pb", "family": "dipole layers between amorphous silica and largely crystalline hafnia", "design": {"dopant": "Pm", "codopant": "Pb", "share": 25}, "added_cations_1e14_per_cm2": {"Pb": 1.81, "Pm": 5.44}, "method": "Learned potentials made this structure. NEP89 quenched the two films, and PET-MAD relaxed them, and then, with every mass set to 25 u, melted the middle of the stack at 5000 K, held it at 3200 K for 4.5 ps, cooled it to 1400 K in 9 ps and then to 100 K, and relaxed it. r²SCAN in our DFT code at 500 eV (PAW, Γ point, dipole correction) then relaxed it for up to 12 steps, towards 0.12 eV/Å. Atoms tagged 0 stayed where the potentials put them, and those tagged 2 moved as one body. The undoped stacks' and crystalline oxides' values were calculated beforehand in our DFT code, with the same PAW files. A threshold shift is the vacuum step of a blank, which is the same stack with a layer of HfO₂, less this stack's. The learned potential is poor for open 4f shells, so it melted La in place of Pm, and only the DFT relaxation tells the two apart. There Pm is trivalent, with its 4f electrons held in the core, so their levels are left out of the gap.", "check_against_measurements": "This method missed its check: for six elements, differences between mean shifts were 0.32 V off, where 0.25 was allowed and predicting no change gives 0.44. That supports a large change's direction, and not its size. The other quantities are unchecked. No measured shift was compared for Pb. No measured shift was compared for Pm.", "limits": "There is no silicon channel, gate metal or fixed charge, and the layer was put at the interface by hand. The potentials have no explicit long-range electrostatics. PET-MAD's energies favour large dipoles more than r²SCAN's do, so it probably exaggerates differences between layers. The slab's free faces can set its gap. The melt's height is fixed by an assumed volume for each oxide, which the added thickness mostly repeats.", "note": "This is one small glass. Its step scatters from glass to glass by 0.6 to 1.2 V, depending on the layer, so only the mean of many is a prediction. A state's shares are as our DFT code divides it among the atoms, and another division would give other shares.", "caution": "Some of these results are doubtful; see the notes after them.", "zero_of_the_shifts": "The blank only adds HfO₂ to HfO₂, which should shift nothing, yet its vacuum step lies 0.26 ± 0.05 V from that of the stack with no layer, for an unknown cause. So the zero of these shifts is unsure by about that much, and those from the blank were mostly more negative than the measured ones.", "threshold_shift_of_all_cells_V": {"mean": -0.621, "standard_error": 0.069, "cells": 128, "mean_from_the_stack_with_no_layer": -0.356}, "r2SCAN": {"vacuum_step_hafnia_less_silica_eV": -1.155, "slab_gap_eV": 3.616, "highest_filled_state_shares": {"O": 0.91, "Si": 0.01, "Hf": 0.02, "Pb": 0.05, "Pm": 0.01}, "lowest_empty_state_shares": {"O": 0.42, "Si": 0.0, "Hf": 0.57, "Pb": 0.0, "Pm": 0.01}, "threshold_shift_V": -0.674, "largest_force_left_eV_per_angstrom": 0.087, "dopants": {"Pb": {"effective_coordination_number": 3.15, "oxygen_bond_angstrom": 2.415, "share_of_its_oxygens_on_Si": 0.75, "share_of_its_oxygens_on_Hf": 0.12}, "Pm": {"effective_coordination_number": 5.56, "oxygen_bond_angstrom": 2.38, "share_of_its_oxygens_on_Si": 0.46, "share_of_its_oxygens_on_Hf": 0.58}}, "Si_O_Si_bridges": 41, "oxygens_on_one_Si": 14, "O_O_bonds": 0}, "structure_from_the_learned_potentials": {"cell_angstrom": [10.5, 10.5, 29.0], "elements": "O O Si O O Si O O O O Si Si O Si O O Si Si Si O Si O O O Si Si O O O O Si Si O O O O Si O O O O O Si O Si Si O Si O O O O Si O O O O O O O O Si O Si Si Si O O Si O O O O O Hf O O O O O O Hf Hf Hf Hf O Hf Hf O O O O O O O Hf O Hf O O O O O O Hf O Hf Hf O O Hf O Hf O O O O O Hf Hf Hf O O Hf O O O Hf O O O Hf Hf O O Hf O O O O Hf Hf O O O O O O Pb Pb Pm Pm O Pm O Pm Pm O Pm O O O O", "tags": "1001110011011110011100101001010001101000000101000011000101100111111101012112212121111221111122222121122112221122212211111111222211122122121122221111111111111111111", "positions_angstrom": [[8.996, 6.289, 12.588], [4.109, 6.675, 7.245], [1.584, 4.051, 7.768], [1.302, 8.845, 12.841], [7.327, 5.281, 10.903], [1.032, 5.443, 10.4], [2.352, 7.379, 5.492], [8.678, 5.124, 7.385], [4.152, 1.936, 10.28], [8.404, 3.357, 9.37], [1.629, 8.667, 6.212], [8.813, 5.095, 11.488], [0.08, 2.677, 17.784], [1.911, 8.31, 9.404], [9.746, 9.632, 11.611], [1.655, 8.47, 7.839], [7.398, 9.168, 8.301], [3.226, 10.479, 16.012], [8.318, 10.161, 11.082], [4.829, 4.517, 10.896], [3.836, 0.393, 6.07], [2.869, 3.189, 7.3], [7.34, 10.13, 12.35], [0.127, 3.354, 7.604], [4.683, 8.549, 10.584], [7.943, 5.652, 6.021], [7.91, 9.407, 5.201], [1.459, 9.621, 10.228], [6.96, 10.434, 7.381], [3.478, 8.064, 9.64], [5.672, 6.67, 7.665], [6.789, 10.482, 5.76], [5.194, 10.15, 5.52], [1.121, 0.968, 12.138], [5.126, 10.008, 9.891], [5.534, 3.272, 6.426], [0.885, 9.939, 11.733], [0.074, 8.82, 5.724], [6.182, 8.06, 8.361], [6.534, 6.389, 6.334], [7.602, 4.289, 5.149], [2.514, 9.981, 5.818], [3.943, 3.288, 6.071], [6.261, 1.708, 8.96], [9.007, 8.393, 5.927], [7.432, 2.214, 9.969], [3.984, 0.674, 7.676], [2.973, 6.073, 6.239], [8.116, 2.613, 7.052], [3.692, 1.853, 5.316], [8.602, 7.298, 14.981], [1.722, 4.405, 9.351], [9.042, 3.619, 7.9], [3.614, 4.779, 5.417], [7.008, 1.477, 5.116], [5.552, 7.145, 10.708], [8.846, 6.849, 5.374], [4.306, 8.89, 12.111], [8.516, 1.145, 10.481], [8.65, 8.45, 7.526], [5.913, 5.393, 8.633], [4.814, 0.93, 9.124], [7.989, 4.831, 14.699], [9.072, 5.954, 14.186], [4.927, 2.944, 11.357], [5.889, 5.611, 10.282], [1.211, 6.995, 10.003], [6.569, 2.606, 11.319], [7.038, 2.917, 5.886], [7.829, 9.304, 9.82], [1.665, 5.462, 6.99], [4.595, 2.642, 12.912], [0.421, 6.087, 23.878], [7.064, 0.049, 14.938], [6.485, 4.668, 20.175], [8.061, 7.828, 21.869], [5.34, 0.833, 22.064], [1.37, 4.857, 19.458], [8.105, 2.576, 23.823], [1.581, 5.103, 11.872], [0.415, 2.587, 23.883], [0.326, 1.566, 16.116], [5.122, 7.787, 19.372], [1.112, 4.978, 16.232], [4.0, 7.278, 16.429], [0.414, 9.59, 23.884], [6.813, 4.328, 23.45], [8.539, 7.859, 19.703], [9.455, 9.642, 20.166], [6.83, 6.591, 19.477], [5.164, 5.821, 15.801], [6.841, 9.167, 19.626], [8.061, 4.326, 21.865], [8.105, 9.573, 23.829], [5.34, 4.333, 22.06], [1.563, 7.838, 23.455], [0.09, 0.835, 22.067], [3.288, 0.707, 19.416], [2.811, 7.844, 21.868], [3.601, 2.63, 20.028], [5.368, 1.073, 18.562], [8.061, 0.825, 21.871], [5.34, 7.836, 22.062], [5.325, 4.187, 18.492], [10.026, 4.338, 19.137], [0.088, 7.838, 22.068], [4.225, 2.583, 22.35], [6.811, 7.828, 23.454], [3.535, 7.075, 18.326], [7.875, 4.185, 18.647], [1.561, 0.838, 23.458], [8.11, 6.072, 23.824], [9.476, 2.582, 22.352], [9.667, 2.602, 20.24], [5.664, 2.581, 23.878], [2.856, 9.589, 23.828], [2.327, 6.444, 15.608], [9.992, 5.306, 17.312], [3.253, 4.501, 19.294], [9.998, 0.917, 19.126], [6.591, 2.659, 18.057], [7.863, 1.111, 18.72], [8.544, 7.93, 17.757], [6.516, 0.595, 20.193], [2.812, 4.336, 21.864], [2.862, 6.088, 23.819], [2.859, 2.591, 23.826], [9.478, 6.082, 22.352], [1.709, 0.284, 15.545], [3.857, 9.083, 15.328], [4.581, 5.869, 20.292], [9.474, 9.585, 22.355], [6.81, 0.828, 23.455], [6.452, 2.646, 20.346], [5.668, 6.081, 23.874], [4.228, 6.084, 22.346], [9.393, 6.067, 20.201], [0.09, 4.332, 22.066], [1.382, 0.568, 19.343], [4.41, 9.674, 20.232], [1.566, 4.335, 23.453], [4.224, 9.585, 22.353], [5.663, 9.581, 23.881], [2.811, 0.842, 21.871], [4.167, 1.165, 15.395], [3.293, 10.343, 17.601], [5.729, 8.04, 17.416], [9.918, 5.244, 10.318], [2.578, 7.123, 13.096], [9.062, 9.432, 14.086], [5.19, 10.496, 13.537], [0.8, 3.056, 12.941], [6.456, 2.904, 16.109], [7.365, 9.819, 17.1], [1.566, 3.22, 15.24], [7.45, 6.008, 16.84], [7.636, 2.658, 13.964], [9.059, 3.695, 12.29], [4.191, 3.593, 15.55], [0.058, 5.359, 14.492], [9.683, 1.92, 14.534], [9.725, 0.238, 17.143], [2.86, 4.278, 17.306]]}, "structure_after_r2SCAN": {"cell_angstrom": [10.5, 10.5, 29.0], "elements": "O O Si O O Si O O O O Si Si O Si O O Si Si Si O Si O O O Si Si O O O O Si Si O O O O Si O O O O O Si O Si Si O Si O O O O Si O O O O O O O O Si O Si Si Si O O Si O O O O O Hf O O O O O O Hf Hf Hf Hf O Hf Hf O O O O O O O Hf O Hf O O O O O O Hf O Hf Hf O O Hf O Hf O O O O O Hf Hf Hf O O Hf O O O Hf O O O Hf Hf O O Hf O O O O Hf Hf O O O O O O Pb Pb Pm Pm O Pm O Pm Pm O Pm O O O O", "tags": "1001110011011110011100101001010001101000000101000011000101100111111101012112212121111221111122222121122112221122212211111111222211122122121122221111111111111111111", "positions_angstrom": [[9.058, 6.305, 12.513], [4.109, 6.675, 7.245], [1.584, 4.051, 7.768], [1.17, 8.972, 12.849], [7.309, 5.393, 10.863], [1.041, 5.415, 10.402], [2.352, 7.379, 5.492], [8.678, 5.124, 7.385], [4.152, 1.957, 10.269], [8.382, 3.421, 9.358], [1.629, 8.667, 6.212], [8.804, 5.151, 11.393], [-0.194, 2.964, 17.374], [1.857, 8.345, 9.418], [9.58, 9.742, 11.713], [1.655, 8.47, 7.839], [7.398, 9.168, 8.301], [3.014, 10.404, 15.817], [8.19, 10.25, 11.066], [4.812, 4.543, 10.915], [3.836, 0.393, 6.07], [2.869, 3.189, 7.3], [7.103, 10.394, 12.216], [0.127, 3.354, 7.604], [4.648, 8.616, 10.562], [7.943, 5.652, 6.021], [7.91, 9.407, 5.201], [1.252, 9.608, 10.213], [6.96, 10.434, 7.381], [3.438, 8.247, 9.592], [5.672, 6.67, 7.665], [6.789, 10.482, 5.76], [5.194, 10.15, 5.52], [1.018, 1.067, 12.042], [5.166, 10.049, 9.874], [5.534, 3.272, 6.426], [0.73, 10.035, 11.714], [0.074, 8.82, 5.724], [6.182, 8.06, 8.361], [6.534, 6.389, 6.334], [7.602, 4.289, 5.149], [2.514, 9.981, 5.818], [3.943, 3.288, 6.071], [6.231, 1.768, 8.901], [9.007, 8.393, 5.927], [7.416, 2.254, 9.901], [3.984, 0.674, 7.676], [2.973, 6.073, 6.239], [8.116, 2.613, 7.052], [3.692, 1.853, 5.316], [8.604, 7.254, 14.874], [1.745, 4.407, 9.339], [9.042, 3.619, 7.9], [3.614, 4.779, 5.417], [7.008, 1.477, 5.116], [5.443, 7.169, 10.676], [8.846, 6.849, 5.374], [4.22, 8.941, 12.076], [8.496, 1.16, 10.332], [8.65, 8.45, 7.526], [5.913, 5.393, 8.633], [4.816, 0.953, 9.108], [7.82, 4.866, 14.533], [9.029, 5.888, 14.096], [4.942, 2.962, 11.32], [5.851, 5.65, 10.274], [1.32, 6.977, 10.082], [6.582, 2.682, 11.248], [7.038, 2.917, 5.886], [7.819, 9.288, 9.827], [1.665, 5.462, 6.99], [4.699, 2.623, 12.892], [0.18, 6.284, 23.602], [6.883, -0.156, 14.843], [6.248, 4.862, 19.916], [7.821, 8.025, 21.593], [5.1, 1.03, 21.788], [1.168, 5.066, 18.626], [7.865, 2.774, 23.548], [1.515, 4.997, 11.87], [0.175, 2.784, 23.607], [0.164, 1.621, 15.916], [4.911, 7.934, 19.089], [0.94, 4.848, 16.256], [3.864, 7.209, 16.161], [0.173, 9.787, 23.608], [6.573, 4.525, 23.175], [8.33, 8.05, 19.427], [9.283, 9.839, 19.893], [6.644, 6.783, 19.229], [5.045, 5.789, 15.554], [6.63, 9.374, 19.387], [7.821, 4.523, 21.59], [7.865, 9.77, 23.553], [5.1, 4.53, 21.785], [1.323, 8.035, 23.179], [-0.15, 1.032, 21.791], [3.102, 0.898, 19.089], [2.57, 8.041, 21.592], [3.413, 2.822, 19.802], [5.121, 1.288, 18.301], [7.82, 1.022, 21.595], [5.1, 8.033, 21.787], [5.136, 4.37, 18.26], [9.743, 4.559, 18.821], [-0.152, 8.035, 21.792], [3.985, 2.78, 22.074], [6.571, 8.025, 23.178], [3.425, 6.934, 18.065], [7.646, 4.387, 18.342], [1.321, 1.035, 23.182], [7.87, 6.269, 23.548], [9.236, 2.779, 22.076], [9.47, 2.803, 19.942], [5.424, 2.778, 23.602], [2.616, 9.786, 23.552], [2.168, 6.288, 15.552], [9.634, 5.49, 17.017], [3.097, 4.672, 18.922], [9.764, 1.082, 18.878], [6.38, 2.849, 17.761], [7.628, 1.317, 18.463], [8.306, 8.147, 17.499], [6.27, 0.816, 19.945], [2.571, 4.533, 21.589], [2.621, 6.285, 23.543], [2.618, 2.788, 23.551], [9.238, 6.279, 22.076], [1.461, 0.182, 15.482], [3.622, 9.026, 15.065], [4.406, 6.045, 20.058], [9.234, 9.782, 22.079], [6.57, 1.025, 23.179], [6.273, 2.839, 20.085], [5.427, 6.278, 23.599], [3.988, 6.282, 22.07], [9.217, 6.267, 19.924], [-0.15, 4.53, 21.791], [1.203, 0.982, 18.735], [4.163, 9.849, 19.964], [1.326, 4.532, 23.177], [3.984, 9.782, 22.078], [5.423, 9.778, 23.606], [2.571, 1.039, 21.596], [3.917, 1.113, 15.18], [3.22, 10.247, 17.406], [5.517, 8.154, 17.164], [9.924, 5.289, 10.231], [2.463, 7.283, 13.023], [9.048, 9.418, 14.182], [5.099, 10.49, 13.488], [0.597, 3.108, 12.901], [6.203, 2.874, 15.807], [7.103, 9.992, 16.996], [1.484, 3.131, 15.048], [7.328, 6.191, 16.579], [7.511, 2.771, 13.763], [8.968, 3.73, 12.171], [4.004, 3.516, 15.202], [-0.065, 5.159, 14.436], [9.494, 1.938, 14.356], [9.435, 0.383, 16.948], [2.83, 4.016, 17.05]]}, "notes_on_the_results": {"known_limit": "Where our DFT code holds a lanthanide's 4f shell in the core, it uses pslibrary's PAW files with an added f projector. That projector was set by agreement with VASP, so a repeat in VASP isn't wholly independent. "}, "run_times": ["melt and quench of 2 cells with the learned potential PET-MAD, 64 runs (163 atoms): 2,333 to 4,987 s each on 4 vCPUs (AMD EPYC, Intel Xeon).", "r²SCAN relaxation in our DFT code, 128 runs (163 atoms): 156 to 1,598 s each on 16 vCPUs (AMD EPYC, Intel Xeon).", "HSE06 single point in our DFT code, 4 runs (163 atoms): 1,265 to 1,348 s each on 16 vCPUs (AMD EPYC, Intel Xeon)."]}